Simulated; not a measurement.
{"formula": "ZnPdScO4", "space_group": "C2/c", "property": "electric field gradients and quadrupole couplings", "method": {"name": "r²SCAN", "program": "dft", "known_error": "In our tests on 74 crystals, none a known magnet or with a U, 83 quadrupole couplings lay typically 10% from the measured ones, but small ones can be far off, and in four salts with nearly degenerate d orbitals Fe's Mössbauer splittings were mostly 1.6 to 3 times too large."}, "notes": ["The gradients are for atoms at rest. Vzz is the tensor's principal value of largest size. A coupling is the size of eQVzz/h, for the isotope's tabulated quadrupole moment Q (Stone, IAEA, INDC(NDS)-0833, 2021). A site's number counts its element's sites in the structure's order.", "The gradients are those of the magnetic state, whose order, uneven filling of the orbitals or slight distortion can give a site a gradient or an asymmetry that the structure's symmetry forbids. Where it makes a site's atoms differ, the largest is given. An NQR line leaves out the hyperfine field of that order, which would split it.", "The remaining notes are on the crystal's structure and ground state.", "r²SCAN can choose the wrong magnetic order, or give one to a crystal that really has none."], "caution": "Some of these results are doubtful; see the notes after them.", "structure": {"cell": {"a": 8.584, "b": 8.464, "c": 6.197, "beta": 133.33}, "sites": [["Zn", "4e", 0, 0.3649, 0.25], ["Pd", "4a", 0, 0, 0], ["Sc", "4c", 0.25, 0.25, 0], ["O", "8f", 0.0088, 0.2414, 0.5293], ["O", "8f", 0.2434, 0.0029, 0.0103]], "relaxed_in": "r²SCAN", "starting_structure": "a calculated one from the Alexandria database"}, "values": {"sites": {"Zn": {"Vzz_1e21_V_per_m2": 1.12, "asymmetry": 0.2, "isotope": "67Zn", "quadrupole_coupling_size_MHz": 3.3, "highest_NQR_line_MHz": 0.982}, "Pd": {"Vzz_1e21_V_per_m2": null}, "Sc": {"Vzz_1e21_V_per_m2": 1.53, "asymmetry": 0.66, "Vzz_axis": "at 74° to its shortest bond (to O)", "isotope": "45Sc", "quadrupole_coupling_size_MHz": 8.12, "highest_NQR_line_MHz": 1.66}, "O1": {"Vzz_1e21_V_per_m2": 8.61, "asymmetry": 0.63, "isotope": "17O", "quadrupole_coupling_size_MHz": 5.33, "highest_NQR_line_MHz": 1.5}, "O2": {"Vzz_1e21_V_per_m2": -7.93, "asymmetry": 0.9, "isotope": "17O", "quadrupole_coupling_size_MHz": 4.91, "highest_NQR_line_MHz": 1.32}}}, "ground_state": {"method": "r²SCAN", "program": "dft", "energy_above_hull_meV_per_atom": 84, "magnetic_order": "antiferromagnetic"}, "notes_on_the_results": {"notes": ["In 10²¹ V/m², Vzz comes out as −8.26 (asymmetry 0.29) at Pd. That isn't given as a value, since it's what is left of large parts that cancel, on which our codes have disagreed.", "Where the asymmetry is near 1, Vzz's sign and axis say little.", "The remaining notes are on the crystal's structure and ground state.", "The crystal's relaxation began in space group Imma with 14 atoms in the primitive cell, and didn't keep that symmetry.", "Without a U, the gap in r²SCAN of a compound with moments on an open d shell can be several times too narrow."]}, "run_times": {"this_property": ["r²SCAN single point with electric field gradients (28 atoms, 256 k-points, spin-polarised): 48 s on 16 vCPUs (AMD EPYC)."]}}